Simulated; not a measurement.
{"material": "amorphous SiO₂/largely crystalline HfO₂ with an oxide layer of 50% Nb and 50% Ti", "family": "dipole layers between amorphous silica and largely crystalline hafnia", "design": {"dopant": "Nb", "codopant": "Ti", "share": 50}, "added_cations_1e14_per_cm2": {"Nb": 3.63, "Ti": 3.63}, "method": "Learned potentials made this structure. NEP89 quenched the two films, and PET-MAD relaxed them, and then, with every mass set to 25 u, melted the middle of the stack at 5000 K, held it at 3200 K for 4.5 ps, cooled it to 1400 K in 9 ps and then to 100 K, and relaxed it. r²SCAN at 500 eV (PAW, Γ point, dipole correction) then relaxed it for up to 12 steps, towards 0.12 eV/Å. Atoms tagged 0 stayed where the potentials put them, and those tagged 2 moved as one body. The undoped stacks' and crystalline oxides' values were calculated beforehand in the DFT code, with the same PAW files. A threshold shift is the vacuum step of a blank, which is the same stack with a layer of HfO₂, less this stack's.", "check_against_measurements": "This method missed its check: for six elements, differences between mean shifts were 0.32 V off, where 0.25 was allowed and predicting no change gives 0.44. That supports a large change's direction, and not its size. The other quantities are unchecked. No measured shift was compared for Nb. Measured with Ti alone, in other stacks: about +0.25 V for 1 nm of its oxide (Maeng et al., Applied Physics Letters 96, 082905, 2010).", "limits": "There is no silicon channel, gate metal or fixed charge, and the layer was put at the interface by hand. The potentials have no explicit long-range electrostatics. PET-MAD's energies favour large dipoles more than r²SCAN's do, so it probably exaggerates differences between layers. The slab's free faces can set its gap. The melt's height is fixed by an assumed volume for each oxide, which the added thickness mostly repeats.", "note": "This is one small glass. Its step scatters from glass to glass by 0.6 to 1.2 V, depending on the layer, so only the mean of many is a prediction. A state's shares are as the DFT code divides it among the atoms, and another division would give other shares.", "zero_of_the_shifts": "The blank only adds HfO₂ to HfO₂, which should shift nothing, yet its vacuum step lies 0.26 ± 0.05 V from that of the stack with no layer, for an unknown cause. So the zero of these shifts is unsure by about that much, and those from the blank were mostly more negative than the measured ones. This layer's mean shift is negative from the blank and positive from the stack with no layer, so the calculation doesn't show which way it moves a threshold.", "threshold_shift_of_all_cells_V": {"mean": -0.101, "standard_error": 0.06, "cells": 127, "mean_from_the_stack_with_no_layer": 0.162}, "r2SCAN": {"vacuum_step_hafnia_less_silica_eV": -1.17, "slab_gap_eV": 3.443, "highest_filled_state_shares": {"Si": 0.0, "O": 0.96, "Hf": 0.04, "Nb": 0.0, "Ti": 0.0}, "lowest_empty_state_shares": {"Si": 0.0, "O": 0.26, "Hf": 0.03, "Nb": 0.24, "Ti": 0.46}, "threshold_shift_V": -0.226, "largest_force_left_eV_per_angstrom": 0.103, "dopants": {"Nb": {"effective_coordination_number": 5.12, "oxygen_bond_angstrom": 1.94, "share_of_its_oxygens_on_Si": 0.3, "share_of_its_oxygens_on_Hf": 0.35}, "Ti": {"effective_coordination_number": 4.16, "oxygen_bond_angstrom": 1.868, "share_of_its_oxygens_on_Si": 0.11, "share_of_its_oxygens_on_Hf": 0.63}}, "Si_O_Si_bridges": 44, "oxygens_on_one_Si": 8, "O_O_bonds": 0}, "structure_from_the_learned_potentials": {"cell_angstrom": [10.5, 10.5, 29.0], "elements": "Si O O Si O O O O O O O O O O Si O O O O Si O Si O Si O O O Si O O Si O Si Si O O O O O Si O O Si Si Si Si Si O O O O O O Si Si O O O Si Si Si Si O O O O O O Si Si O O O O Hf O O Hf Hf O O Hf O O O O O Hf Hf O O Hf Hf O O Hf O O O O O Hf O O O Hf Hf Hf O O Hf O O O Hf O O O O O O O O Hf O Hf Hf Hf Hf O O O O O O O O Hf Hf Hf Hf O O O O O O O O O O O Nb Ti O Ti O O O Ti Ti O Nb O O O O Nb Nb O", "tags": "10011111001101001000000010101101100110010001010000011001001111001111100122122122222111111222112121112121222112121222112211221121211122121222111111111111111111111111111111", "positions_angstrom": [[5.54, 5.718, 9.71], [6.033, 1.217, 6.154], [3.886, 8.082, 8.47], [2.951, 5.698, 11.365], [0.211, 0.352, 15.989], [9.478, 7.281, 10.641], [10.06, 0.804, 9.534], [4.363, 10.365, 13.295], [4.447, 2.524, 7.88], [1.002, 2.716, 5.117], [4.951, 4.367, 14.835], [8.807, 1.736, 11.698], [8.086, 0.843, 7.839], [1.257, 7.896, 9.443], [3.244, 1.565, 8.41], [6.092, 9.52, 7.686], [2.753, 4.232, 10.726], [9.304, 9.105, 7.888], [6.905, 5.936, 5.882], [1.547, 9.244, 5.72], [5.449, 5.414, 8.133], [9.769, 4.477, 8.349], [0.288, 3.91, 7.249], [2.596, 6.413, 5.844], [2.998, 2.353, 12.453], [10.462, 9.365, 5.441], [8.012, 9.86, 10.044], [6.982, 0.121, 6.856], [6.564, 3.302, 12.892], [5.909, 4.409, 10.609], [2.14, 1.703, 5.732], [0.664, 2.64, 11.119], [6.634, 4.655, 12.06], [4.805, 9.402, 8.657], [7.857, 9.764, 5.788], [9.228, 3.291, 9.371], [1.486, 6.392, 11.375], [8.753, 5.523, 7.659], [1.642, 5.239, 5.246], [2.268, 2.754, 11.063], [5.622, 3.816, 5.981], [9.032, 7.354, 5.825], [8.516, 5.862, 6.095], [8.342, 0.798, 12.971], [4.952, 2.414, 6.33], [0.338, 10.118, 14.512], [9.152, 8.893, 6.253], [4.192, 6.049, 5.824], [2.104, 0.169, 5.18], [2.278, 7.878, 5.138], [9.487, 4.816, 5.234], [2.819, 1.772, 9.921], [7.541, 8.757, 14.793], [5.515, 5.344, 6.497], [2.284, 7.912, 8.221], [5.436, 9.487, 10.206], [2.138, 6.531, 7.399], [2.01, 1.713, 7.368], [8.933, 10.377, 8.837], [0.43, 6.72, 10.198], [7.96, 6.829, 10.988], [9.784, 2.149, 10.435], [3.814, 0.082, 8.248], [1.738, 9.137, 7.324], [0.189, 5.399, 9.327], [6.988, 10.426, 12.413], [4.163, 6.304, 10.428], [9.57, 10.358, 13.495], [6.842, 9.454, 11.053], [0.465, 4.179, 5.659], [3.65, 2.209, 5.382], [5.894, 5.829, 12.884], [7.221, 10.087, 23.817], [1.973, 3.076, 23.834], [7.209, 8.378, 19.758], [1.973, 10.08, 23.822], [4.416, 6.573, 23.883], [2.084, 8.307, 19.64], [5.846, 3.076, 22.343], [9.66, 3.08, 23.88], [7.22, 3.083, 23.81], [0.6, 10.081, 22.35], [9.662, 6.583, 23.874], [5.056, 7.972, 13.942], [0.808, 6.457, 16.528], [8.623, 10.037, 20.034], [3.358, 6.596, 19.62], [4.899, 3.106, 18.36], [7.401, 4.988, 19.8], [1.973, 6.583, 23.833], [4.417, 3.07, 23.878], [0.602, 3.082, 22.359], [2.28, 4.818, 19.687], [0.695, 4.648, 18.395], [9.986, 4.83, 22.065], [4.417, 10.156, 17.725], [2.009, 8.328, 21.871], [0.822, 10.085, 20.155], [6.121, 10.051, 20.274], [8.075, 5.382, 11.727], [7.257, 8.33, 21.865], [10.104, 6.377, 18.19], [9.984, 8.332, 22.059], [0.833, 6.601, 20.073], [2.012, 4.833, 21.877], [8.515, 8.331, 23.447], [3.265, 1.323, 23.456], [7.286, 1.244, 19.739], [3.098, 8.229, 17.753], [7.259, 4.838, 21.861], [2.278, 1.356, 19.78], [4.416, 10.073, 23.881], [8.581, 6.728, 19.547], [9.662, 10.081, 23.873], [8.512, 1.331, 23.444], [7.256, 1.331, 21.859], [2.974, 10.275, 16.173], [6.017, 5.1, 18.299], [9.985, 1.334, 22.06], [4.729, 1.324, 22.059], [3.354, 1.593, 17.882], [2.304, 2.304, 15.322], [4.734, 4.827, 22.068], [3.265, 8.323, 23.456], [6.08, 3.101, 20.06], [4.396, 6.522, 17.734], [8.512, 4.83, 23.448], [9.899, 10.18, 18.531], [5.847, 10.076, 22.348], [0.852, 2.987, 20.267], [3.314, 10.058, 19.523], [0.817, 1.387, 18.27], [2.009, 1.335, 21.871], [4.733, 8.324, 22.065], [5.768, 1.126, 18.323], [7.222, 6.582, 23.827], [8.755, 1.399, 18.258], [0.603, 6.581, 22.356], [5.852, 6.577, 22.353], [3.268, 4.824, 23.461], [9.912, 3.033, 18.788], [6.195, 6.626, 20.334], [8.227, 9.07, 17.784], [8.672, 4.57, 18.026], [7.756, 4.384, 15.099], [6.867, 6.68, 9.77], [0.793, 8.602, 14.89], [6.338, 3.215, 16.751], [3.4, 3.071, 19.942], [3.529, 4.666, 17.957], [4.919, 1.731, 14.891], [5.595, 9.604, 16.055], [4.576, 6.05, 14.258], [1.81, 7.811, 16.221], [7.708, 1.476, 14.305], [7.316, 5.044, 16.636], [5.989, 6.504, 16.147], [8.441, 6.7, 16.774], [0.531, 8.418, 18.128], [5.782, 9.501, 14.19], [1.887, 1.172, 16.579], [7.253, 8.064, 11.777], [7.167, 8.174, 16.467], [3.392, 6.726, 15.805], [8.56, 3.153, 20.172], [3.262, 5.715, 12.954], [1.604, 0.267, 13.705], [3.24, 1.211, 13.903], [6.405, 2.862, 14.801], [5.772, 8.224, 18.176]]}, "structure_after_r2SCAN": {"cell_angstrom": [10.5, 10.5, 29.0], "elements": "Si O O Si O O O O O O O O O O Si O O O O Si O Si O Si O O O Si O O Si O Si Si O O O O O Si O O Si Si Si Si Si O O O O O O Si Si O O O Si Si Si Si O O O O O O Si Si O O O O Hf O O Hf Hf O O Hf O O O O O Hf Hf O O Hf Hf O O Hf O O O O O Hf O O O Hf Hf Hf O O Hf O O O Hf O O O O O O O O Hf O Hf Hf Hf Hf O O O O O O O O Hf Hf Hf Hf O O O O O O O O O O O Nb Ti O Ti O O O Ti Ti O Nb O O O O Nb Nb O", "tags": "10011111001101001000000010101101100110010001010000011001001111001111100122122122222111111222112121112121222112121222112211221121211122121222111111111111111111111111111111", "positions_angstrom": [[5.499, 5.751, 9.699], [6.033, 1.217, 6.154], [3.886, 8.082, 8.47], [2.897, 5.716, 11.311], [0.101, 0.376, 15.822], [9.443, 7.292, 10.608], [10.063, 0.804, 9.525], [4.24, 10.42, 13.131], [4.447, 2.524, 7.88], [1.002, 2.716, 5.117], [4.916, 4.396, 14.8], [8.744, 1.777, 11.634], [8.086, 0.843, 7.839], [1.239, 7.893, 9.426], [3.244, 1.565, 8.41], [6.092, 9.52, 7.686], [2.673, 4.283, 10.604], [9.304, 9.105, 7.888], [6.905, 5.936, 5.882], [1.547, 9.244, 5.72], [5.449, 5.414, 8.133], [9.769, 4.477, 8.349], [0.288, 3.91, 7.249], [2.596, 6.413, 5.844], [2.966, 2.468, 12.397], [10.462, 9.365, 5.441], [8.011, 9.859, 10.03], [6.982, 0.121, 6.856], [6.481, 3.3, 12.826], [5.858, 4.435, 10.582], [2.14, 1.703, 5.732], [0.627, 2.663, 11.087], [6.592, 4.668, 12.025], [4.805, 9.402, 8.657], [7.857, 9.764, 5.788], [9.199, 3.289, 9.337], [1.441, 6.422, 11.378], [8.753, 5.523, 7.659], [1.642, 5.239, 5.246], [2.225, 2.809, 11.0], [5.622, 3.816, 5.981], [9.032, 7.354, 5.825], [8.516, 5.862, 6.095], [8.273, 0.83, 12.89], [4.952, 2.414, 6.33], [0.261, 10.149, 14.35], [9.152, 8.893, 6.253], [4.192, 6.049, 5.824], [2.104, 0.169, 5.18], [2.278, 7.878, 5.138], [9.487, 4.816, 5.234], [2.797, 1.784, 9.911], [7.427, 8.886, 14.654], [5.515, 5.344, 6.497], [2.284, 7.912, 8.221], [5.422, 9.482, 10.198], [2.138, 6.531, 7.399], [2.01, 1.713, 7.368], [8.935, 10.378, 8.831], [0.399, 6.732, 10.187], [7.932, 6.845, 10.981], [9.757, 2.158, 10.4], [3.814, 0.082, 8.248], [1.738, 9.137, 7.324], [0.176, 5.396, 9.334], [6.91, 10.483, 12.339], [4.118, 6.338, 10.404], [9.483, 10.346, 13.352], [6.83, 9.46, 11.022], [0.465, 4.179, 5.659], [3.65, 2.209, 5.382], [5.872, 5.864, 12.838], [7.077, 10.147, 23.626], [1.829, 3.136, 23.643], [7.087, 8.428, 19.58], [1.829, 10.141, 23.631], [4.272, 6.633, 23.692], [1.943, 8.369, 19.461], [5.701, 3.136, 22.152], [9.516, 3.14, 23.689], [7.076, 3.144, 23.619], [0.456, 10.142, 22.159], [9.518, 6.643, 23.683], [4.948, 8.016, 13.798], [0.727, 6.516, 16.375], [8.492, 10.097, 19.857], [3.211, 6.656, 19.437], [4.78, 3.158, 18.183], [7.272, 5.052, 19.612], [1.829, 6.643, 23.642], [4.272, 3.131, 23.687], [0.458, 3.142, 22.168], [2.144, 4.865, 19.503], [0.562, 4.705, 18.212], [9.842, 4.891, 21.874], [4.283, 10.213, 17.572], [1.865, 8.389, 21.68], [0.687, 10.152, 19.973], [5.98, 10.1, 20.075], [8.039, 5.385, 11.696], [7.113, 8.39, 21.674], [9.983, 6.436, 18.005], [9.84, 8.392, 21.868], [0.696, 6.661, 19.885], [1.868, 4.894, 21.686], [8.371, 8.391, 23.256], [3.121, 1.384, 23.265], [7.159, 1.292, 19.552], [2.994, 8.307, 17.593], [7.115, 4.899, 21.67], [2.148, 1.422, 19.607], [4.272, 10.134, 23.69], [8.449, 6.791, 19.366], [9.518, 10.141, 23.682], [8.368, 1.391, 23.253], [7.112, 1.392, 21.668], [2.843, 10.339, 16.001], [5.901, 5.162, 18.089], [9.84, 1.394, 21.869], [4.585, 1.384, 21.868], [3.231, 1.644, 17.715], [2.211, 2.377, 15.194], [4.59, 4.887, 21.877], [3.121, 8.383, 23.265], [5.949, 3.168, 19.864], [4.287, 6.577, 17.604], [8.368, 4.891, 23.257], [9.776, 10.238, 18.362], [5.702, 10.137, 22.157], [0.725, 3.05, 20.076], [3.177, 10.12, 19.359], [0.688, 1.446, 18.092], [1.865, 1.396, 21.68], [4.589, 8.385, 21.874], [5.641, 1.177, 18.143], [7.078, 6.642, 23.636], [8.628, 1.454, 18.09], [0.459, 6.642, 22.165], [5.707, 6.637, 22.162], [3.124, 4.884, 23.27], [9.776, 3.094, 18.611], [6.048, 6.678, 20.133], [8.12, 9.122, 17.613], [8.554, 4.643, 17.857], [7.684, 4.427, 14.942], [6.818, 6.72, 9.778], [0.752, 8.641, 14.696], [6.328, 3.218, 16.642], [3.278, 3.124, 19.77], [3.415, 4.718, 17.795], [4.851, 1.728, 14.783], [5.446, 9.626, 15.912], [4.529, 6.059, 14.18], [1.736, 7.861, 16.06], [7.699, 1.524, 14.237], [7.225, 5.126, 16.455], [5.909, 6.578, 15.955], [8.338, 6.762, 16.59], [0.411, 8.482, 17.953], [5.635, 9.555, 14.046], [1.755, 1.234, 16.427], [7.262, 8.096, 11.778], [7.046, 8.248, 16.303], [3.32, 6.778, 15.685], [8.436, 3.22, 19.994], [3.224, 5.654, 12.891], [1.498, 0.362, 13.549], [3.147, 1.264, 13.794], [6.346, 2.854, 14.729], [5.668, 8.259, 18.001]]}, "run_times": ["melt and quench of 2 cells with the learned potential PET-MAD, 64 runs (170 atoms): 3,146 to 6,176 s each on 4 vCPUs (AMD EPYC, Intel Xeon).", "r²SCAN relaxation, 128 runs (170 atoms): 121 to 944 s each on 16 vCPUs (AMD EPYC, Intel Xeon).", "HSE06 single point, 4 runs (170 atoms): 525 to 1,645 s each on 16 vCPUs (AMD EPYC, Intel Xeon)."]}